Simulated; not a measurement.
{"formula": "TaNb14Ga", "space_group": "P4/mmm", "property": "orbital make-up of the electronic states", "method": {"name": "r²SCAN, with Löwdin's projections of the states", "program": "our DFT code", "known_error": "In our tests on 61 crystals, our DFT code and VASP agreed within 0.05 eV on a centre and 1 point on a share nine times in ten, but another choice of orbitals often changes a share by 10 to 60% of itself, and typically moves a centre by 0.1 eV, or by 0.3 for an early metal's d and 0.7 for a metal's p."}, "notes": ["Our DFT code projects the states on free atoms' orbitals, made orthogonal by Löwdin's method, and our own script averages over energy, so counts and shares are approximate.", "A shell's centre is the mean energy of the middle 80% of its filled states, over all its element's atoms, and its marks are the means around their 10% and 90% points. Its count includes its share of the bonds, so a formally empty shell has one too.", "Energies are from the Fermi level, and states are counted down to −17 eV. A shell may have gaps between its marks, so its centre is a mean and needn't be a level. Weight in a distant band can pull a mark far out, and the centre too.", "Densities of states are of both spins, and are converged to about 5%, except beside narrow peaks and in dips. Those at the Fermi level are averaged over about 0.1 eV, so beside a steep edge they take in its tail.", "The rest of the states lies in shells that aren't named, such as most elements' outer s, or in no orbital, as between the atoms. Most metals' empty p shells aren't projected on, so their neighbours' counts and shares take in part of that weight.", "These states are calculated without spin–orbit coupling, which would split Ta 5d."], "values": {"filled_shells": {"Ta 5d": {"electrons_per_atom": 3.9, "centre_eV": -1.76, "lower_mark_eV": -3.3, "upper_mark_eV": -0.4}, "Nb 4d": {"electrons_per_atom": 4.2, "centre_eV": -1.74, "lower_mark_eV": -3.4, "upper_mark_eV": -0.4}, "Ga 4s": {"electrons_per_atom": 1.1, "centre_eV": -7.07, "lower_mark_eV": -7.5, "upper_mark_eV": -3.9}, "Ga 4p": {"electrons_per_atom": 2.4, "centre_eV": -2.66, "lower_mark_eV": -4.3, "upper_mark_eV": -0.7}}, "states_at_the_fermi_level_per_eV_per_atom": 1.25, "mean_states_per_eV_per_atom_in_ranges_from_the_fermi_level": {"−1.5 to 0 eV": 1.33, "−0.3 to 0 eV": 1.31, "0 to 0.3 eV": 0.99, "0 to 1.5 eV": 0.69}, "shares_at_the_fermi_level_percent": {"Nb 4d": 81, "Ta 5d": 4, "Ga 4p": 2, "Ga 4s": 1, "the rest": 12}, "states_at_the_fermi_level_per_eV_per_atom_of_its_element": {"Ta 5d": 0.87, "Nb 4d": 1.15, "Ga 4s": 0.1, "Ga 4p": 0.33}}, "structure": {"cell": {"a": 6.589, "c": 6.59}, "sites": [["Ta", "1a", 0, 0, 0], ["Nb", "1b", 0, 0, 0.5], ["Nb", "1d", 0.5, 0.5, 0.5], ["Nb", "2e", 0, 0.5, 0.5], ["Nb", "2f", 0, 0.5, 0], ["Nb", "8r", 0.2482, 0.2482, 0.2525], ["Ga", "1c", 0.5, 0.5, 0]], "relaxed_in": "r²SCAN", "starting_structure": "a calculated one from the Alexandria database"}, "ground_state": {"method": "r²SCAN", "program": "our DFT code", "energy_above_hull_meV_per_atom": 31, "magnetic_order": "none"}, "notes_on_the_results": {"notes": ["Within 1.5 eV of the Fermi level the density of states, per eV and atom and averaged over about 0.1 eV, is highest (1.69) at −1.35 eV. It stays above half of that from −1.98 to +0.23 eV, which reaches beyond those 1.5 eV. Within 1.5 eV of the Fermi level it is lowest (0.40) at +1.20 eV."]}, "run_times": {"this_property": ["Our DFT code, r²SCAN single point with density of states (16 atoms, 6×6×6 k-mesh, 10×10×10 k-mesh for the density of states): 41 s on 16 vCPUs (AMD EPYC)."]}}